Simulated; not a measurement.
{"material": "amorphous SiO₂/largely crystalline HfO₂ with an oxide layer of 75% Nb and 25% B", "family": "dipole layers between amorphous silica and largely crystalline hafnia", "design": {"dopant": "Nb", "codopant": "B", "share": 25}, "added_cations_1e14_per_cm2": {"B": 1.81, "Nb": 5.44}, "method": "Learned potentials made this structure. NEP89 quenched the two films, and PET-MAD relaxed them, and then, with every mass set to 25 u, melted the middle of the stack at 5000 K, held it at 3200 K for 4.5 ps, cooled it to 1400 K in 9 ps and then to 100 K, and relaxed it. r²SCAN at 500 eV (PAW, Γ point, dipole correction) then relaxed it for up to 12 steps, towards 0.12 eV/Å. Atoms tagged 0 stayed where the potentials put them, and those tagged 2 moved as one body. The undoped stacks' and crystalline oxides' values were calculated beforehand in the DFT code, with the same PAW files. A threshold shift is the vacuum step of a blank, which is the same stack with a layer of HfO₂, less this stack's.", "check_against_measurements": "This method missed its check: for six elements, differences between mean shifts were 0.32 V off, where 0.25 was allowed and predicting no change gives 0.44. That supports a large change's direction, and not its size. The other quantities are unchecked. No measured shift was compared for B. No measured shift was compared for Nb.", "limits": "There is no silicon channel, gate metal or fixed charge, and the layer was put at the interface by hand. The potentials have no explicit long-range electrostatics. PET-MAD's energies favour large dipoles more than r²SCAN's do, so it probably exaggerates differences between layers. The slab's free faces can set its gap. The melt's height is fixed by an assumed volume for each oxide, which the added thickness mostly repeats.", "note": "This is one small glass. Its step scatters from glass to glass by 0.6 to 1.2 V, depending on the layer, so only the mean of many is a prediction. A state's shares are as the DFT code divides it among the atoms, and another division would give other shares.", "zero_of_the_shifts": "The blank only adds HfO₂ to HfO₂, which should shift nothing, yet its vacuum step lies 0.26 ± 0.05 V from that of the stack with no layer, for an unknown cause. So the zero of these shifts is unsure by about that much, and those from the blank were mostly more negative than the measured ones. This layer's mean shift is negative from the blank and positive from the stack with no layer, so the calculation doesn't show which way it moves a threshold.", "threshold_shift_of_all_cells_V": {"mean": -0.247, "standard_error": 0.063, "cells": 122, "mean_from_the_stack_with_no_layer": 0.011}, "left_out_of_the_mean_because": "the gap was under 0.2 eV", "r2SCAN": {"vacuum_step_hafnia_less_silica_eV": 0.219, "slab_gap_eV": 0.02, "highest_filled_state_shares": {"Si": 0.02, "O": 0.94, "Hf": 0.03, "Nb": 0.01, "B": 0.0}, "lowest_empty_state_shares": {"Si": 0.64, "O": 0.36, "Hf": 0.0, "Nb": 0.0, "B": 0.0}, "threshold_shift_V": -2.052, "largest_force_left_eV_per_angstrom": 0.612, "dopants": {"B": {"effective_coordination_number": 2.96, "oxygen_bond_angstrom": 1.364, "share_of_its_oxygens_on_Si": 0.5, "share_of_its_oxygens_on_Hf": 0.33}, "Nb": {"effective_coordination_number": 4.59, "oxygen_bond_angstrom": 1.91, "share_of_its_oxygens_on_Si": 0.28, "share_of_its_oxygens_on_Hf": 0.52}}, "Si_O_Si_bridges": 42, "oxygens_on_one_Si": 11, "O_O_bonds": 0}, "structure_from_the_learned_potentials": {"cell_angstrom": [10.5, 10.5, 30.0], "elements": "Si O O O O Si O Si O O O O O O O O Si O O O O Si Si O Si Si Si Si O O O O O O O O O Si O O O Si Si O O O Si O Si Si Si Si O O Si O O O O O O O Si Si O O Si Si O Si O O Hf O O O Hf O O Hf O Hf Hf Hf O O O Hf Hf Hf O O O O O O O O O O O Hf O Hf Hf O O O Hf Hf O Hf O Hf O O O O O Hf Hf O O O O O Hf O O O O Hf Hf O Hf O O O O O O O Hf Hf Nb Nb Nb Nb Nb O O Nb O O B O O B O O O O O O O O O O O O", "tags": "11111001100110100000000001110111011111111100100110011011011010110000000121211111112121121212121212212222112111111121222221222111221221112222122211111111111111111111111111", "positions_angstrom": [[1.77, 9.071, 11.565], [7.355, 4.042, 11.548], [10.048, 0.463, 12.046], [2.558, 7.574, 11.396], [4.09, 0.218, 10.612], [8.188, 0.898, 7.083], [1.486, 5.811, 5.434], [4.247, 1.32, 11.821], [9.174, 4.815, 13.79], [5.612, 6.841, 7.431], [10.018, 4.666, 8.693], [8.002, 1.643, 11.056], [9.525, 2.32, 14.42], [2.063, 1.444, 8.054], [8.846, 9.167, 10.494], [3.98, 1.221, 6.105], [5.26, 0.381, 6.676], [0.76, 6.857, 7.749], [5.217, 0.581, 8.277], [10.128, 4.132, 6.187], [8.543, 2.496, 7.41], [6.962, 6.324, 8.229], [1.515, 7.2, 6.343], [6.756, 0.891, 6.271], [4.861, 9.972, 9.385], [2.861, 6.493, 12.59], [9.626, 1.721, 11.139], [7.989, 2.012, 14.884], [9.312, 0.175, 6.109], [2.941, 2.297, 12.054], [8.092, 6.426, 11.998], [2.828, 4.936, 12.113], [3.102, 7.544, 6.557], [0.293, 8.529, 12.023], [5.536, 5.978, 11.777], [2.516, 9.65, 12.881], [6.247, 9.386, 9.998], [10.086, 3.498, 13.471], [1.549, 10.099, 10.235], [10.382, 1.626, 9.678], [6.707, 5.58, 9.61], [6.971, 2.544, 11.951], [1.259, 4.335, 6.148], [4.125, 8.691, 8.692], [8.624, 7.209, 14.661], [7.865, 5.227, 7.364], [2.407, 1.551, 6.424], [6.812, 6.588, 17.278], [8.155, 6.069, 13.628], [0.943, 5.465, 8.57], [9.067, 4.085, 7.442], [7.722, 9.165, 9.377], [7.1, 2.428, 13.558], [0.387, 9.993, 7.973], [9.472, 9.444, 11.942], [8.324, 9.231, 13.037], [1.448, 0.438, 5.728], [5.488, 2.269, 11.404], [1.168, 3.683, 13.71], [7.754, 7.709, 8.662], [10.012, 3.096, 11.884], [8.077, 10.421, 8.428], [6.975, 5.537, 11.187], [2.644, 3.58, 13.036], [0.643, 8.482, 5.791], [5.111, 9.277, 6.352], [0.287, 9.986, 6.35], [4.492, 8.036, 7.235], [2.027, 2.975, 5.69], [0.948, 0.635, 8.974], [1.867, 4.512, 7.651], [7.718, 2.712, 16.3], [8.387, 9.774, 23.027], [3.278, 0.952, 19.002], [4.506, 9.767, 24.514], [0.197, 8.737, 18.597], [9.802, 1.16, 20.42], [5.871, 2.596, 20.091], [7.714, 0.422, 15.049], [5.136, 7.354, 16.672], [5.999, 0.87, 18.032], [4.476, 7.931, 20.304], [0.552, 1.012, 24.124], [1.868, 9.959, 19.467], [7.272, 1.025, 22.744], [0.717, 1.084, 18.882], [3.45, 6.158, 20.887], [5.803, 1.02, 24.138], [2.179, 6.085, 19.102], [3.144, 6.258, 23.033], [3.38, 9.81, 20.962], [1.697, 9.76, 24.552], [0.618, 6.446, 20.39], [4.506, 6.261, 24.515], [2.566, 8.113, 19.407], [1.698, 6.257, 24.552], [5.786, 9.695, 20.208], [6.951, 6.273, 24.566], [1.701, 2.758, 24.551], [8.65, 6.185, 20.81], [4.556, 4.517, 22.55], [0.554, 8.01, 24.129], [4.552, 1.015, 22.552], [0.553, 4.51, 24.128], [2.033, 2.734, 19.176], [0.667, 2.754, 20.73], [4.509, 2.769, 24.507], [9.305, 6.242, 17.698], [6.993, 2.775, 18.17], [9.833, 8.052, 20.459], [8.476, 4.255, 18.943], [4.684, 1.011, 20.417], [8.202, 8.012, 19.103], [9.964, 4.446, 20.402], [9.799, 1.024, 22.54], [3.419, 2.764, 20.88], [9.803, 8.018, 22.545], [4.556, 8.009, 22.555], [9.756, 9.773, 24.498], [5.803, 4.52, 24.14], [8.389, 6.273, 23.033], [2.326, 3.012, 17.039], [7.274, 8.021, 22.748], [6.952, 2.771, 24.56], [6.949, 9.771, 24.557], [8.523, 9.854, 20.811], [4.858, 4.482, 20.332], [6.138, 4.605, 18.728], [2.025, 1.01, 22.736], [9.757, 6.268, 24.506], [0.903, 4.44, 18.94], [8.387, 2.774, 23.029], [3.142, 9.761, 23.035], [2.235, 0.937, 14.952], [7.358, 9.875, 18.976], [1.394, 6.597, 17.242], [9.801, 4.522, 22.544], [2.03, 8.008, 22.743], [7.274, 4.527, 22.749], [2.026, 4.509, 22.738], [5.214, 3.194, 16.895], [9.76, 2.77, 24.5], [5.805, 8.017, 24.142], [3.142, 2.761, 23.03], [2.052, 7.207, 15.573], [7.767, 9.037, 14.859], [7.497, 5.981, 18.963], [9.892, 7.84, 17.164], [3.701, 3.846, 16.228], [8.482, 9.052, 16.708], [8.699, 2.801, 21.004], [3.465, 10.347, 14.528], [4.341, 7.03, 18.419], [0.514, 8.289, 15.617], [5.384, 10.498, 17.136], [3.671, 5.85, 16.093], [3.668, 3.575, 14.304], [5.451, 6.191, 13.118], [3.358, 8.524, 15.696], [6.021, 6.429, 20.33], [4.648, 0.643, 13.23], [6.08, 8.451, 14.984], [3.447, 4.424, 18.906], [1.764, 6.577, 13.818], [4.246, 6.725, 13.493], [6.504, 5.871, 13.957], [0.536, 9.811, 20.885], [4.667, 0.312, 16.06], [5.701, 9.197, 17.523], [8.317, 1.167, 18.919]]}, "structure_after_r2SCAN": {"cell_angstrom": [10.5, 10.5, 30.0], "elements": "Si O O O O Si O Si O O O O O O O O Si O O O O Si Si O Si Si Si Si O O O O O O O O O Si O O O Si Si O O O Si O Si Si Si Si O O Si O O O O O O O Si Si O O Si Si O Si O O Hf O O O Hf O O Hf O Hf Hf Hf O O O Hf Hf Hf O O O O O O O O O O O Hf O Hf Hf O O O Hf Hf O Hf O Hf O O O O O Hf Hf O O O O O Hf O O O O Hf Hf O Hf O O O O O O O Hf Hf Nb Nb Nb Nb Nb O O Nb O O B O O B O O O O O O O O O O O O", "tags": "11111001100110100000000001110111011111111100100110011011011010110000000121211111112121121212121212212222112111111121222221222111221221112222122211111111111111111111111111", "positions_angstrom": [[1.787, 8.962, 11.331], [7.515, 3.843, 10.81], [10.118, 0.413, 12.003], [2.503, 7.469, 11.024], [4.018, 0.21, 10.533], [8.188, 0.898, 7.083], [1.486, 5.811, 5.434], [4.193, 1.395, 11.642], [9.042, 4.802, 13.727], [5.612, 6.841, 7.431], [10.018, 4.666, 8.693], [7.995, 1.401, 10.996], [9.326, 2.31, 14.325], [2.063, 1.444, 8.054], [8.888, 9.146, 10.433], [3.98, 1.221, 6.105], [5.26, 0.381, 6.676], [0.76, 6.857, 7.749], [5.217, 0.581, 8.277], [10.128, 4.132, 6.187], [8.543, 2.496, 7.41], [6.962, 6.324, 8.229], [1.515, 7.2, 6.343], [6.756, 0.891, 6.271], [4.861, 9.972, 9.385], [2.778, 6.413, 12.246], [9.604, 1.638, 11.106], [7.71, 2.148, 14.587], [9.312, 0.175, 6.109], [2.862, 2.339, 11.812], [7.809, 6.261, 12.009], [2.608, 4.88, 11.749], [3.102, 7.544, 6.557], [0.335, 8.451, 11.864], [5.491, 5.096, 11.897], [2.631, 9.438, 12.599], [6.247, 9.396, 10.008], [9.947, 3.476, 13.395], [1.558, 10.085, 10.135], [10.379, 1.623, 9.656], [6.429, 5.785, 9.625], [6.964, 2.518, 11.588], [1.259, 4.335, 6.148], [4.125, 8.691, 8.692], [8.427, 7.154, 14.674], [7.865, 5.227, 7.364], [2.407, 1.551, 6.424], [6.568, 6.501, 16.686], [7.938, 5.997, 13.654], [0.943, 5.465, 8.57], [9.067, 4.085, 7.442], [7.717, 9.164, 9.373], [7.025, 2.738, 13.197], [0.387, 9.993, 7.973], [9.549, 9.398, 11.864], [8.425, 9.123, 12.955], [1.448, 0.438, 5.728], [5.463, 2.238, 11.094], [1.035, 3.69, 13.531], [7.754, 7.709, 8.662], [9.866, 3.05, 11.815], [8.077, 10.421, 8.428], [6.873, 5.293, 11.085], [2.492, 3.601, 12.8], [0.643, 8.482, 5.791], [5.111, 9.277, 6.352], [0.287, 9.986, 6.35], [4.492, 8.036, 7.235], [2.027, 2.975, 5.69], [0.948, 0.635, 8.974], [1.867, 4.512, 7.651], [7.274, 2.821, 15.952], [7.824, 9.753, 22.457], [2.741, 0.917, 18.447], [3.943, 9.746, 23.943], [-0.303, 8.628, 18.018], [9.318, 1.116, 19.861], [5.336, 2.659, 19.681], [7.276, 0.569, 14.614], [4.96, 7.421, 16.08], [5.404, 0.926, 17.817], [3.995, 7.964, 19.807], [-0.011, 0.991, 23.554], [1.358, 9.863, 18.848], [6.709, 1.004, 22.174], [0.22, 1.025, 18.314], [2.872, 6.16, 20.264], [5.24, 0.999, 23.567], [1.535, 6.074, 18.61], [2.581, 6.237, 22.463], [2.817, 9.74, 20.36], [1.134, 9.739, 23.981], [0.092, 6.444, 19.917], [3.943, 6.24, 23.944], [2.212, 8.048, 18.539], [1.135, 6.236, 23.981], [5.262, 9.691, 19.723], [6.388, 6.252, 23.995], [1.138, 2.737, 23.98], [8.128, 6.15, 20.281], [3.993, 4.496, 21.979], [-0.009, 7.989, 23.558], [3.989, 0.994, 21.982], [-0.01, 4.489, 23.557], [1.483, 2.672, 18.598], [0.126, 2.714, 20.161], [3.946, 2.748, 23.936], [8.938, 6.337, 17.551], [6.503, 2.83, 17.818], [9.252, 8.005, 19.877], [7.893, 4.298, 18.449], [4.163, 1.01, 19.828], [7.44, 7.993, 18.769], [9.407, 4.415, 19.859], [9.236, 1.003, 21.97], [2.846, 2.792, 20.26], [9.24, 7.998, 21.974], [3.993, 7.988, 21.985], [9.193, 9.752, 23.928], [5.24, 4.499, 23.569], [7.826, 6.252, 22.462], [1.861, 2.988, 16.497], [6.711, 8.0, 22.177], [6.389, 2.75, 23.989], [6.386, 9.75, 23.986], [8.039, 9.859, 20.272], [4.279, 4.493, 19.82], [5.552, 4.664, 18.23], [1.462, 0.989, 22.166], [9.194, 6.247, 23.936], [0.354, 4.406, 18.406], [7.824, 2.753, 22.458], [2.579, 9.74, 22.464], [1.86, 0.912, 14.35], [6.858, 9.894, 18.517], [0.873, 6.48, 16.609], [9.238, 4.501, 21.973], [1.467, 7.987, 22.173], [6.711, 4.506, 22.178], [1.463, 4.488, 22.168], [4.751, 3.114, 16.568], [9.197, 2.749, 23.93], [5.242, 7.996, 23.572], [2.579, 2.74, 22.459], [1.836, 7.311, 15.15], [7.513, 9.205, 14.6], [6.889, 6.032, 18.545], [9.56, 7.659, 16.524], [3.302, 3.952, 16.013], [8.227, 9.129, 16.374], [8.16, 2.769, 20.411], [3.222, 10.423, 14.195], [4.498, 7.388, 17.985], [0.37, 8.433, 15.119], [4.984, 10.622, 16.748], [3.392, 6.004, 15.796], [3.504, 3.753, 14.052], [5.31, 5.802, 13.034], [3.186, 8.597, 15.312], [5.489, 6.301, 20.036], [4.551, 0.781, 13.075], [5.883, 8.476, 14.425], [2.933, 4.532, 18.227], [1.68, 6.561, 13.441], [4.197, 6.597, 13.084], [6.295, 5.794, 13.998], [0.032, 9.729, 20.267], [4.164, 0.515, 15.796], [5.577, 9.372, 16.834], [7.85, 1.166, 18.368]]}, "run_times": ["melt and quench of 2 cells with the learned potential PET-MAD, 64 runs (170 atoms): 2,084 to 5,626 s each on 4 vCPUs (AMD EPYC, Intel Xeon).", "r²SCAN relaxation, 126 runs (170 atoms): 123 to 1,141 s each on 16 vCPUs (AMD EPYC, Intel Xeon).", "HSE06 single point, 4 runs (170 atoms): 560 to 1,243 s each on 16 vCPUs (Intel Xeon)."]}